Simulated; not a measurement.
{"formula": "Cu14AuAl", "space_group": "Amm2", "property": "plasma frequency and Fermi velocity", "method": {"name": "r²SCAN", "program": "The DFT code and BoltzTraP2 26.3.1", "known_error": "In our tests on 28 metals, its plasma frequencies missed the measured ones by 13% in the median and were mostly too high, most of all in the magnets Fe and FeSn, at 1.7 and 2.6 times the measured."}, "notes": ["BoltzTraP2 interpolated the bands from 9996 irreducible k-points. The sums over the Fermi surface are at 300 K, without spin–orbit coupling. The plasma frequency is Drude's, unscreened. All electrons are taken to have one mean free path λ, which isn't calculated. Correlations that make electrons heavier are left out."], "values": {"plasma_frequency_eV": 6.81, "rms_fermi_velocity_1e5_m_per_s": 8.51, "resistivity_times_mean_free_path_1e-16_ohm_m2": 9.52, "lowest_plasma_frequency_eV": 6.62, "highest_plasma_frequency_eV": 6.98, "resistivity_times_mean_free_path_along_best_axis_1e-16_ohm_m2": 9.24, "resistivity_times_mean_free_path_along_worst_axis_1e-16_ohm_m2": 9.93}, "structure": {"cell": {"a": 8.405, "b": 5.141, "c": 8.923}, "sites": [["Cu", "2a", 0, 0, 0], ["Cu", "2a", 0, 0, 0.4988], ["Cu", "4c", 0.2417, 0, 0.6628], ["Cu", "4c", 0.2474, 0, 0.1651], ["Cu", "4d", 0, 0.2484, 0.2485], ["Cu", "4e", 0.5, 0.2496, 0.0824], ["Cu", "8f", 0.2414, 0.2464, 0.417], ["Au", "2b", 0.5, 0, 0.8324], ["Al", "2b", 0.5, 0, 0.3329]], "relaxed_in": "r²SCAN", "starting_structure": "a calculated one from the Alexandria database"}, "ground_state": {"method": "r²SCAN", "program": "dft", "energy_above_hull_meV_per_atom": 21, "magnetic_order": "none"}, "notes_on_the_results": {"notes": ["The plasma frequency is 6.98 eV along b, 6.82 along c and 6.62 along a, with a root mean square of 6.81. On their own k-mesh, these sums have 0.30 states per eV and atom at the Fermi level.", "The resistivity times λ is 9.24 × 10⁻¹⁶ Ω m² along b, 9.42 along c and 9.93 along a, with a harmonic mean of 9.52."]}, "run_times": {"this_property": ["r²SCAN single point with band energies, 37 runs (16 atoms, 256 k-points): from 14 s (bands at 78 k-points) to 2.9 min (bands at 526 k-points) on 16 vCPUs, summing to 39 min.", "BoltzTraP2, band interpolation and Boltzmann transport, 4 runs (16 atoms, 7 bands): from 13 s (78 irreducible k-points) to 26 s (1,248 irreducible k-points) on 4 vCPUs (Intel Xeon), summing to 69 s.", "BoltzTraP2, band interpolation and Boltzmann transport, 2 runs (16 atoms, 7 bands): 48 s (3,376 irreducible k-points) and 6.5 min (9,996 irreducible k-points) on 32 vCPUs.", "Together these used 14 vCPU-hours."]}}